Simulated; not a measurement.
{"formula": "C3H3MnNaO6", "space_group": "P2_13", "property": "orbital make-up of the electronic states", "method": {"name": "r²SCAN+U+rVV10 (U = 1.7 eV on Mn), with Löwdin's projections of the states", "program": "our DFT code", "known_error": "In our tests on eleven compounds of Cr to Ni, VASP's U, which acts on other orbitals than our DFT code's, gave the d states 1 to 9 points more of the valence edge, in one made the lowest empty state another band's, and moved the d states' centre up by up to 0.4 eV and the anion's p down by up to 0.6 in the five where those were compared, while another choice of orbitals often changes a share by 10 to 60% of itself."}, "notes": ["Our DFT code projects the states on free atoms' orbitals, made orthogonal by Löwdin's method, and our own script averages over energy, so counts and shares are approximate.", "A shell's centre is the mean energy of the middle 80% of its filled states, over all its element's atoms, and its marks are the means around their 10% and 90% points. Its count includes its share of the bonds, so a formally empty shell has one too.", "Energies are from the valence-band top, and states are counted down to −12 eV. A shell may have gaps between its marks, so its centre is a mean and needn't be a level. Weight in a distant band can pull a mark far out, and the centre too.", "The U lowers the filled states of the shell that it acts on and raises the empty ones, so these figures depend on its size.", "The shares of the highest filled and the lowest empty state are means over any states that are degenerate with them. Those within 0.3 eV can differ, since a flatter band nearby can outweigh that state.", "The rest of the states lies in shells that aren't named, such as most elements' outer s, or in no orbital, as between the atoms. Most metals' empty p shells aren't projected on, so their neighbours' counts and shares take in part of that weight.", "The remaining notes are on the crystal's structure and ground state.", "In our tests on oxides of divalent Mn or Ni, the gap in r²SCAN with a U was mostly too narrow, by up to 1.8 eV.", "r²SCAN+U+rVV10 can choose the wrong magnetic order, or give one to a crystal that really has none."], "caution": "Some of these results are doubtful; see the notes after them.", "structure": {"cell": {"a": 9.063}, "sites": [["Na", "4a", 0.0603, 0.0603, 0.0603], ["Mn", "4a", 0.6236, 0.6236, 0.6236], ["H", "12b", -0.0031, 0.9346, 0.7125], ["C", "12b", 0.0203, 0.2096, 0.3896], ["O", "12b", 0.0403, 0.0947, 0.3155], ["O", "12b", 0.0472, 0.8228, 0.1535]], "relaxed_in": "r²SCAN+U+rVV10 (U = 1.7 eV on Mn)", "starting_structure": "a measured one from the Crystallography Open Database"}, "values": {"filled_shells": {"Mn 3d": {"electrons_per_atom": 5.2, "centre_eV": -1.98, "lower_mark_eV": -4.4, "upper_mark_eV": -0.1}, "H 1s": {"electrons_per_atom": 0.8, "centre_eV": -6.48, "lower_mark_eV": -10.2, "upper_mark_eV": -1.9}, "C 2p": {"electrons_per_atom": 2.0, "centre_eV": -7.01, "lower_mark_eV": -10.1, "upper_mark_eV": -5.2}, "O 2p": {"electrons_per_atom": 4.8, "centre_eV": -4.23, "lower_mark_eV": -8.2, "upper_mark_eV": -1.8}}, "shares_within_0.3_eV_of_the_valence_band_top_percent": {"Mn 3d": 52, "O 2p": 40, "H 1s": 3, "C 2p": 1, "the rest": 4}, "shares_within_0.3_eV_of_the_conduction_band_bottom_percent": {"C 2p": 50, "O 2p": 31, "Mn 3d": 6, "the rest": 13}, "shares_of_the_highest_filled_state_percent": {"Mn 3d": 51, "O 2p": 42, "H 1s": 2, "C 2p": 1, "the rest": 3}, "shares_of_the_lowest_empty_state_percent": {"C 2p": 49, "O 2p": 29, "Mn 3d": 7, "H 1s": 1, "the rest": 14}}, "ground_state": {"method": "r²SCAN+U+rVV10", "program": "our DFT code", "energy_above_hull_meV_per_atom": 138, "magnetic_order": "antiferromagnetic", "kind_of_order_is_decided_in_this_method": false}, "notes_on_the_results": {"notes": ["What a shell has below the lowest energy that is counted, as in the 2s bands of N, O and F, is left out, so its count can be short. That limit may run through a band here, so the marks and centres of H 1s and C 2p may depend on it.", "The remaining notes are on the crystal's structure and ground state.", "Its volume ends 7% smaller than in the measured structure from which it began.", "The magnetic order is undecided, since the lowest states are too close to rank with confidence.", "The gap depends on the order: in r²SCAN+U+rVV10 and on the same k-points, another state, with a net moment of 5.0 μB per formula unit, has a gap that is 0.09 eV narrower."]}, "run_times": {"this_property": ["Our DFT code, r²SCAN+U+rVV10 single point with density of states (56 atoms, 3×3×3 k-mesh, 6×6×6 k-mesh for the density of states, spin-polarised): 15 min on 16 vCPUs (AMD EPYC)."]}}